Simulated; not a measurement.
{"formula": "Ni6GaSn", "space_group": "P-6m2", "property": "Mössbauer parameters", "of": {"nucleus": "119Sn"}, "method": {"name": "r²SCAN", "program": "dft", "known_error": "In our tests its isomer shifts missed 27 measured ones by 0.12 mm/s on average, and its splittings were typically a quarter off, and too large for tin(II)."}, "notes": ["The parameters are for atoms at rest. Velocities are for the γ ray of 23.87 keV. The splitting has the sign of eQVzz, for the excited level's tabulated quadrupole moment Q of −132 mb (Stone, IAEA, INDC(NDS)-0833, 2021).", "The hyperfine field rests on the calculated magnetic order, leaves out its orbital and dipolar parts, and isn't given as a value. At Sb in Pd₂MnSb it was 15% too large (Phys. Rev. C 13, OSTI 7362589).", "The isomer shift is against CaSnO₃ or SnO₂, from the density at the nucleus by a straight line that is fitted to the measured shifts of 27 sites. How well it ranks similar crystals hasn't been tested.", "Spin–orbit coupling is left out, which can move the gradients at and beside Sn. In our tests it moved some heavy elements' by next to nothing, and Bi's in Bi₂Se₃ by over half.", "The gradients are those of the magnetic state, whose order, uneven filling of the orbitals or slight distortion can give a site a gradient or an asymmetry that the structure's symmetry forbids."], "caution": "The crystal's structure or ground state is in some doubt; see the notes after the results.", "values": {"sites": {"Sn": {"isomer_shift_mm_per_s": 1.3, "quadrupole_splitting_mm_per_s": 0.09, "Vzz_1e21_V_per_m2": -1.1, "asymmetry": 0.42, "Vzz_axis": "along c", "contact_hyperfine_field_T": null}}}, "structure": {"cell": {"a": 5.156, "c": 4.118}, "sites": [["Ni", "3j", 0.5081, 0.4919, 0], ["Ni", "3k", 0.8314, 0.1686, 0.5], ["Ga", "1a", 0, 0, 0], ["Sn", "1d", "1/3", "2/3", 0.5]], "relaxed_in": "r²SCAN", "starting_structure": "a calculated one from the Open Quantum Materials Database"}, "ground_state": {"method": "r²SCAN", "program": "dft", "energy_above_hull_meV_per_atom": 30, "magnetic_order": "antiferromagnetic"}, "notes_on_the_results": {"notes": ["At Sn the calculation gives a contact hyperfine field of size 3.7 T.", "By Löwdin's projections, Sn's valence shell holds 1.42 s and 3.11 p electrons, of which the p orbital along the axis of Vzz holds 1.07 electrons, and the two across it 1.02 each on average. These counts move charge from anions to cations, so they compare only between sites with like neighbours, and to about 0.03 electron. In our tests an imbalance of under 0.2 electron followed the gradient poorly. In a few test crystals an s electron was worth about +3.6 mm/s of shift, and a p electron −0.4.", "The remaining notes are on the crystal's structure and ground state.", "Another structure of this formula, one built by analogy with a form of Ni₆GaSi, in space group P4/mmm, lies 21 meV per atom below the crystal.", "Only some starts reach its moments, and DFT often gives such a metal moments that the real one lacks, so this one's may not be real."]}, "run_times": {"this_property": ["r²SCAN single point with electric field gradients, 2 runs (16 atoms, spin-polarised): 68 s (448 k-points) and 2.1 min (990 k-points) on 16 vCPUs (AMD EPYC).", "r²SCAN single point (16 atoms, 600 k-points, spin-polarised): 1.7 min on 16 vCPUs (AMD EPYC).", "Together these used 78 vCPU-minutes."]}}